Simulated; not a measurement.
{"step": "SiFI* → SiF* + I*", "face": "CoSi(100)", "about": "Part of a network of reactions for the thermal atomic layer deposition of CoSi on itself. The slab was cut from the crystal at rev-vdW-DF2's lattice (a = 4.419 Å), and is 7.5 Å thick, with its lowest 50% of atoms held and Co and Si outermost. In rev-vdW-DF2 it had the lowest surface energy, by only 1 to 3%, of 29 endings of 6 low-index faces that aren't polar, each in its smallest cell, at chemical potentials midway between those of the film's equilibria with its two neighbouring solids. In rev-vdW-DF2's tests of this slab with Cl, CO and an adatom, a finer k-mesh than the energies' moved an energy of adsorption by up to 0.008 eV (0.5%), a wider cell (where the site was the same) by 0.005 eV (0.3%), and more held layers by 0.01 eV (0.7%), where the percentages are of those energies' mean size. The clean slab has no moment in rev-vdW-DF2, but r²SCAN+rVV10 has a magnetic state that is 20 meV an atom lower, which isn't used.", "method": "Plane-wave PAW DFT in our DFT code. rev-vdW-DF2 made the structures and vibrations, from starts that learned potentials proposed, and r²SCAN+rVV10, optB88-vdW and RPBE are single points on those structures. optB88-vdW is close kin to rev-vdW-DF2, so their agreement shows little, and RPBE has no dispersion, so it binds large fragments too weakly. A star marks what is adsorbed. Each fragment is alone in its cell on a clean face, where a film that grows is crowded and rough. Energies are electronic, with no zero-point energy unless they say so. The slab is Co48Si48, with its lowest 48 atoms held, in a cell of 1.17 nm² by 22.5 Å, with a dipole correction. Its k-mesh is 2×2 shifted for structures and 3×3 for energies, which are extrapolated from a Gaussian smearing of 0.2 eV. Each energy had a search for lower electronic states. rev-vdW-DF2's also tested for a magnet, and the other methods have spin only where it found one. Wavenumbers are with the slab held still, so by the reduced mass the stretch of a bond to one of its atoms is too low, by up to about half where that atom is much the lighter. Reactants and products are each at their lowest found, and apart, from runs that aren't among those timed here. Atoms count as bonded within 1.22 times the sum of their covalent radii plus 0.1 Å, and hollows of different stacking aren't told apart.", "search": "The learned potential PET-MAD began 18 scans and 40 guesses with the bonds half made, and refined the lowest, which it also tried at 24 other places. Another learned potential climbed from 32 copies of the lowest tops. DFT tried 4 of the lowest paths, and a lower one may exist. Moves between sites and conformers are taken to be faster than the step. One calculator jumped between all these structures, which is the likely cause of any warning on its trajectory's energy.", "known_errors": ["Against 15 barriers of small molecules on Ru, Rh, Ir and NiAl, derived from measurements (three are those of functionals that match molecular beams, one of them RPBE), the mean absolute error was 0.41 eV (46% of the mean size) in rev-vdW-DF2, 0.50 (55%) in r²SCAN+rVV10, 0.35 (39%) in optB88-vdW and 0.16 (18%) in RPBE. On average rev-vdW-DF2 put the 7 from the gas 0.56 eV (77%) too low, the 5 splittings on the surface 0.29 eV (31%) too low and the 3 recombinations 0.28 eV (22%) too high. In rev-vdW-DF2, 29 differences between them of over 0.2 eV (0.87 on average) were 58% off, and 86% had the right sign. So rev-vdW-DF2 missed our pass mark (0.2 eV and 25%, with differences under 50% off and 85% right in sign). RPBE met it. Trends between faces are barely tested. No measured case had a halogen, a precursor or a large ligand, or was on Mo or a silicide.", "A random 162 steps were searched again on PET-MAD alone, about three times as hard and from another seed. In rev-vdW-DF2 its top was over 0.1 eV lower (about 14% of a typical barrier) in 24, and that much higher in 11. Only 10 of the lower ones were converged saddles that lead to the products, and those were at most 0.5 eV lower.", "As a test of the program alone, VASP made r²SCAN+rVV10 single points on the same structures for 1099 steps of smaller fragments without spin. Its barriers differed from our DFT code's by a mean 0.004 eV (0.6% of their mean size), and by at most 0.03."], "outcome": "The top is a saddle that was converged on DFT's forces, with a negative curvature along its mode. DFT relaxations from its two sides gave the structures before and after it. Those could stop at 0.05 eV/Å, so either may be a shelf and no true minimum.", "top_above_the_reactants_eV": {"rev-vdW-DF2": 0.23, "r²SCAN+rVV10": 0.23, "optB88-vdW": 0.21, "RPBE": 0.24, "range": "0.03 eV, 13% of their mean size (0.02 eV without RPBE)"}, "reaction_energy_eV": {"rev-vdW-DF2": 0.24, "r²SCAN+rVV10": 0.19, "optB88-vdW": 0.23, "RPBE": 0.19, "range": "0.05 eV, 24% of their mean size (0.05 eV without RPBE)", "signs": "agree"}, "rates": {"about": "By transition-state theory, at kT/h over the highest in free energy of the top and the two sides, with no tunnelling, diffusion or count of equivalent paths. Where two fragments meet, a constant is per site, and is to be multiplied by both coverages. The adsorbate's atoms vibrate harmonically on a rigid slab, with imaginary modes and those under 50 cm⁻¹ raised to that, which understates the entropy of what is loosely bound.", "°C": [200, 300, 400], "forward": {"rev-vdW-DF2_zero_point_change_to_the_top_eV": -0.01, "rev-vdW-DF2_prefactor_over_the_top_at_300_°C_per_s": "2.9e+12", "log10_rate_constant_per_s": {"rev-vdW-DF2": [10.1, 10.5, 10.8], "r²SCAN+rVV10": [10.1, 10.5, 10.8], "optB88-vdW": [10.2, 10.6, 10.9], "RPBE": [10.0, 10.5, 10.8], "range": [0.2, 0.1, 0.1], "range_without_RPBE": [0.1, 0.1, 0.1]}}, "backward": {"rev-vdW-DF2_zero_point_change_to_the_top_eV": -0.01, "rev-vdW-DF2_prefactor_over_the_top_at_300_°C_per_s": "1.6e+12", "log10_rate_constant_per_s": {"rev-vdW-DF2": [12.4, 12.4, 12.4], "r²SCAN+rVV10": [11.8, 11.9, 12.0], "optB88-vdW": [12.5, 12.4, 12.4], "RPBE": [11.7, 11.8, 11.9], "range": [0.8, 0.6, 0.5], "range_without_RPBE": [0.7, 0.5, 0.4]}}}, "in_rev-vdW-DF2": {"apart": {"SiFI*": "Si to 2 Co and 2 Si; I to 1 Co and 1 Si", "SiF*": "Si to 2 Co and 2 Si", "I*": "I to 1 Co and 1 Si"}, "along_the_path": {"before": {"eV_against_the_top_on_the_structures_mesh": -0.23, "parting_Si2–I3_Å": 2.77, "bonded": "Si to 2 Co and 2 Si; I to 1 Co and 1 Si"}, "top": {"eV_against_the_top_on_the_structures_mesh": 0.0, "parting_Si2–I3_Å": 3.56, "bonded": "Si to 2 Co and 2 Si; I to 1 Co and 1 Si"}, "after": {"eV_against_the_top_on_the_structures_mesh": -0.01, "parting_Si2–I3_Å": 3.92, "bonded": "Si to 2 Co and 2 Si; I to 1 Co and 1 Si"}}, "at_the_top": {"bonds_to_the_slab_Å": {"Si2–Co(s)": [2.17, 2.28], "Si2–Si(s)": [2.49, 2.84], "I3–Co(s)": [2.56], "I3–Si(s)": [2.94]}, "own_bonds_Å": {"F1–Si2": 1.61}, "bader_charge_e": -0.03, "bader_charges_e": {"F1": -0.86, "Si2": 1.11, "I3": -0.28}, "work_function_eV": {"clean": 4.79, "with_it": 5.13}, "d_band_centre_of_the_bonded_atoms_when_clean_eV": -1.15, "largest_move_of_a_slab_atom_Å": 0.14, "wavenumbers_cm-1": "30i 40 98 103 114 139 217 259 844", "structure_Å": "F1 0.00 0.00 2.72; Si2 -0.70 0.35 1.32; I3 -0.12 3.68 2.41; Co(s) 0.16 0.05 -0.77; Si(s) -0.92 2.28 -0.76; Si(s) -1.47 -1.62 0.01; Co(s) -2.38 0.64 -0.03; Si(s) -1.43 4.76 0.02; Co(s) 0.72 3.69 -0.01"}}, "run_times": ["a search for a fragment's poses with the learned potential PET-MAD (99 atoms): 637 s on 16 vCPUs (Intel Xeon).", "a search for a step's saddles with the learned potential PET-MAD (99 atoms): 663 s on 16 vCPUs (Intel Xeon).", "rev-vdW-DF2 search for a saddle and its ends in our DFT code, with the learned potential PET-MAD choosing the steps, 2 runs (99 atoms): 398 to 1,705 s each on 16 vCPUs (AMD EPYC, Intel Xeon).", "rev-vdW-DF2 relaxation of a slab in our DFT code (96 atoms): 26 s on 16 vCPUs (AMD EPYC).", "rev-vdW-DF2 single point on a slab in our DFT code, with a search for lower electronic states, 3 runs (96 to 99 atoms): 20 to 1,038 s each on 16 vCPUs (AMD EPYC, Intel Xeon).", "r²SCAN+rVV10 single point on a slab in our DFT code, with a search for lower electronic states, 2 runs (96 to 99 atoms): 140 to 325 s each on 16 vCPUs (AMD EPYC, Intel Xeon).", "optB88-vdW single point on a slab in our DFT code, with a search for lower electronic states, 2 runs (96 to 99 atoms): 38 to 99 s each on 16 vCPUs (AMD EPYC, Intel Xeon).", "RPBE single point on a slab in our DFT code, with a search for lower electronic states, 2 runs (96 to 99 atoms): 33 to 35 s each on 16 vCPUs (AMD EPYC).", "searches for saddles and their ends with a learned potential, and not DFT (99 atoms): 21 s on one shared H100.", "rev-vdW-DF2 force constants of an adsorbate by finite differences in our DFT code (99 atoms): 610 s on 16 vCPUs (Intel Xeon)."]}